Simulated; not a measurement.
{"material": "amorphous SiO₂/largely crystalline HfO₂ with an oxide layer of 75% Sc and 25% Ta", "family": "dipole layers between amorphous silica and largely crystalline hafnia", "design": {"dopant": "Ta", "codopant": "Sc", "share": 75}, "added_cations_1e14_per_cm2": {"Sc": 5.44, "Ta": 1.81}, "method": "Learned potentials made this structure. NEP89 quenched the two films, and PET-MAD relaxed them, and then, with every mass set to 25 u, melted the middle of the stack at 5000 K, held it at 3200 K for 4.5 ps, cooled it to 1400 K in 9 ps and then to 100 K, and relaxed it. r²SCAN at 500 eV (PAW, Γ point, dipole correction) then relaxed it for up to 12 steps, towards 0.12 eV/Å. Atoms tagged 0 stayed where the potentials put them, and those tagged 2 moved as one body. The undoped stacks' and crystalline oxides' values were calculated beforehand in the DFT code, with the same PAW files. A threshold shift is the vacuum step of a blank, which is the same stack with a layer of HfO₂, less this stack's.", "check_against_measurements": "This method missed its check: for six elements, differences between mean shifts were 0.32 V off, where 0.25 was allowed and predicting no change gives 0.44. That supports a large change's direction, and not its size. The other quantities are unchecked. Measured with Sc alone, in other stacks: −0.05 V for a whole film of its oxide, with fixed charge taken out (Adachi et al., ECS Transactions 11(4), 157, 2007).", "limits": "There is no silicon channel, gate metal or fixed charge, and the layer was put at the interface by hand. The potentials have no explicit long-range electrostatics. PET-MAD's energies favour large dipoles more than r²SCAN's do, so it probably exaggerates differences between layers. The slab's free faces can set its gap. The melt's height is fixed by an assumed volume for each oxide, which the added thickness mostly repeats.", "note": "This is one small glass. Its step scatters from glass to glass by 0.6 to 1.2 V, depending on the layer, so only the mean of many is a prediction. A state's shares are as the DFT code divides it among the atoms, and another division would give other shares.", "zero_of_the_shifts": "The blank only adds HfO₂ to HfO₂, which should shift nothing, yet its vacuum step lies 0.26 ± 0.05 V from that of the stack with no layer, for an unknown cause. So the zero of these shifts is unsure by about that much, and those from the blank were mostly more negative than the measured ones. This layer's mean shift is negative from the blank and positive from the stack with no layer, so the calculation doesn't show which way it moves a threshold.", "threshold_shift_of_all_cells_V": {"mean": -0.131, "standard_error": 0.081, "cells": 126, "mean_from_the_stack_with_no_layer": 0.129}, "r2SCAN": {"vacuum_step_hafnia_less_silica_eV": -2.045, "slab_gap_eV": 4.066, "highest_filled_state_shares": {"Si": 0.02, "O": 0.96, "Hf": 0.01, "Ta": 0.0, "Sc": 0.01}, "lowest_empty_state_shares": {"Si": 0.0, "O": 0.33, "Hf": 0.08, "Ta": 0.42, "Sc": 0.16}, "threshold_shift_V": -0.357, "largest_force_left_eV_per_angstrom": 0.067, "dopants": {"Sc": {"effective_coordination_number": 5.54, "oxygen_bond_angstrom": 2.105, "share_of_its_oxygens_on_Si": 0.32, "share_of_its_oxygens_on_Hf": 0.79}, "Ta": {"effective_coordination_number": 5.66, "oxygen_bond_angstrom": 1.972, "share_of_its_oxygens_on_Si": 0.42, "share_of_its_oxygens_on_Hf": 0.5}}, "Si_O_Si_bridges": 41, "oxygens_on_one_Si": 14, "O_O_bonds": 0}, "structure_from_the_learned_potentials": {"cell_angstrom": [10.5, 10.5, 29.0], "elements": "Si O O O O O Si Si Si O O Si O O O O Si O Si O O Si Si O O O Si O O Si O O Si Si O Si O Si O O Si Si Si O O O O O Si O O O O O O O O O Si O O O Si O Si O Si O O O Si O Hf Hf Hf O O O O O O O O O O O O Hf Hf Hf O O Hf Hf Hf O Hf Hf O Hf Hf O O O O O Hf O O O Hf Hf O Hf O O O Hf O Hf O O O O O O O O Hf O O O O O O Hf Hf Hf O Hf O O O O O Ta Sc O Sc O O O Sc O O O Sc O Ta O O O Sc Sc O O", "tags": "1110001011101001010110000001010001111000110010010101001010110110100101012222112221122111111211222121212111221111211122122111122222122121222111221111111111111111111111", "positions_angstrom": [[9.93, 6.779, 10.829], [8.994, 5.736, 9.973], [4.162, 0.206, 9.712], [1.648, 9.165, 5.733], [3.771, 7.743, 5.355], [7.476, 1.032, 5.996], [2.203, 1.547, 14.776], [8.667, 5.42, 8.409], [5.005, 5.336, 12.863], [9.843, 2.24, 13.497], [5.876, 1.638, 13.145], [5.131, 8.196, 6.142], [8.623, 6.878, 15.253], [7.151, 5.95, 8.289], [3.136, 3.356, 7.298], [4.524, 8.369, 14.188], [9.757, 3.975, 6.387], [4.75, 3.812, 12.411], [4.71, 3.02, 7.27], [7.986, 0.299, 12.534], [1.866, 4.155, 9.611], [0.182, 9.459, 6.349], [2.316, 7.725, 6.051], [6.136, 0.165, 8.018], [9.752, 8.157, 6.012], [8.655, 4.036, 7.575], [6.038, 0.501, 6.458], [2.235, 9.592, 11.114], [9.465, 2.635, 5.582], [1.165, 4.449, 11.071], [4.958, 1.707, 6.332], [1.26, 6.576, 5.632], [10.224, 6.617, 6.197], [3.759, 9.4, 10.614], [2.951, 1.202, 16.202], [7.038, 1.467, 12.0], [6.339, 5.342, 13.861], [5.891, 5.716, 7.3], [1.317, 1.88, 8.6], [0.708, 3.971, 7.104], [5.465, 1.106, 9.254], [4.657, 2.59, 13.556], [0.189, 0.71, 8.759], [9.818, 6.382, 7.768], [5.128, 6.679, 11.992], [0.458, 9.828, 7.925], [9.933, 0.17, 5.633], [6.436, 1.193, 10.518], [9.016, 1.282, 6.349], [1.982, 4.306, 12.456], [6.062, 6.858, 6.126], [0.056, 0.31, 10.325], [9.345, 1.273, 7.97], [4.539, 5.926, 8.192], [3.684, 7.908, 9.945], [2.402, 7.455, 7.661], [10.403, 8.244, 10.309], [9.585, 5.311, 5.459], [0.613, 9.474, 11.112], [3.305, 1.677, 13.563], [4.741, 8.423, 7.713], [4.891, 9.266, 11.779], [9.268, 3.332, 12.485], [5.104, 2.772, 8.815], [5.37, 8.13, 12.835], [5.697, 9.625, 5.636], [1.774, 3.389, 8.169], [0.832, 6.032, 11.049], [5.662, 4.224, 6.701], [4.692, 3.292, 15.058], [3.788, 7.325, 8.468], [5.954, 7.018, 16.266], [4.426, 4.502, 23.205], [7.926, 9.755, 23.223], [6.176, 1.838, 22.108], [7.926, 0.723, 21.831], [2.607, 7.398, 19.959], [4.253, 7.421, 17.974], [6.178, 8.46, 23.592], [4.427, 3.249, 21.62], [7.93, 8.504, 21.638], [4.407, 2.093, 18.026], [6.165, 7.385, 19.918], [6.174, 5.65, 23.638], [6.173, 0.404, 23.644], [1.783, 3.138, 15.075], [4.179, 10.055, 17.878], [0.894, 8.807, 19.532], [4.318, 8.703, 19.545], [4.615, 3.502, 19.526], [6.225, 4.686, 19.8], [4.426, 0.722, 21.823], [9.655, 6.073, 18.43], [0.996, 3.571, 19.472], [4.426, 9.757, 23.22], [0.926, 0.723, 21.824], [0.926, 4.504, 23.211], [7.932, 3.442, 19.464], [4.429, 8.502, 21.637], [7.947, 8.794, 19.549], [7.925, 4.502, 23.209], [9.55, 9.41, 15.288], [2.676, 0.406, 23.641], [9.666, 4.635, 19.847], [9.616, 7.368, 20.015], [2.683, 2.022, 19.968], [2.678, 7.092, 22.118], [9.673, 3.21, 23.584], [9.012, 4.712, 13.331], [6.148, 9.884, 19.523], [4.476, 8.643, 16.166], [0.916, 8.756, 14.743], [9.679, 8.463, 23.594], [6.285, 6.139, 18.265], [0.744, 4.958, 17.938], [2.907, 5.306, 16.217], [7.927, 5.978, 21.825], [9.676, 1.841, 22.112], [0.962, 10.401, 18.049], [9.678, 7.094, 22.119], [2.678, 5.651, 23.638], [2.659, 9.942, 19.789], [6.131, 9.891, 16.28], [9.65, 9.897, 19.805], [2.857, 4.573, 19.307], [2.678, 3.211, 23.576], [0.922, 3.25, 21.626], [9.677, 0.406, 23.645], [2.676, 1.84, 22.107], [7.926, 3.251, 21.623], [7.961, 4.956, 17.97], [9.676, 5.651, 23.638], [0.928, 5.975, 21.824], [0.726, 7.501, 18.012], [0.927, 8.501, 21.637], [6.234, 0.678, 17.991], [0.926, 9.757, 23.219], [6.177, 7.093, 22.117], [6.175, 3.208, 23.578], [1.932, 5.098, 14.284], [1.506, 2.424, 17.86], [1.132, 0.396, 14.516], [4.428, 5.976, 21.82], [2.676, 8.463, 23.591], [6.197, 2.097, 19.938], [8.071, 6.371, 13.614], [9.601, 0.804, 18.345], [7.837, 2.885, 11.861], [9.57, 0.332, 13.641], [8.003, 7.487, 17.96], [2.476, 8.707, 15.94], [9.767, 2.15, 19.836], [7.839, 8.622, 16.157], [0.238, 9.386, 12.7], [7.832, 2.035, 17.952], [8.081, 10.025, 17.83], [5.0, 5.317, 15.621], [0.972, 6.797, 14.337], [2.645, 0.829, 18.326], [9.102, 7.064, 12.189], [10.305, 3.57, 11.233], [6.913, 7.972, 13.334], [2.4, 6.236, 18.087], [3.196, 3.278, 16.669], [3.822, 5.69, 13.934], [5.024, 4.64, 17.56]]}, "structure_after_r2SCAN": {"cell_angstrom": [10.5, 10.5, 29.0], "elements": "Si O O O O O Si Si Si O O Si O O O O Si O Si O O Si Si O O O Si O O Si O O Si Si O Si O Si O O Si Si Si O O O O O Si O O O O O O O O O Si O O O Si O Si O Si O O O Si O Hf Hf Hf O O O O O O O O O O O O Hf Hf Hf O O Hf Hf Hf O Hf Hf O Hf Hf O O O O O Hf O O O Hf Hf O Hf O O O Hf O Hf O O O O O O O O Hf O O O O O O Hf Hf Hf O Hf O O O O O Ta Sc O Sc O O O Sc O O O Sc O Ta O O O Sc Sc O O", "tags": "1110001011101001010110000001010001111000110010010101001010110110100101012222112221122111111211222121212111221111211122122111122222122121222111221111111111111111111111", "positions_angstrom": [[9.963, 6.762, 10.796], [9.019, 5.708, 9.969], [4.135, 0.231, 9.666], [1.648, 9.165, 5.733], [3.771, 7.743, 5.355], [7.476, 1.032, 5.996], [2.217, 1.533, 14.574], [8.667, 5.42, 8.409], [5.052, 5.294, 12.653], [9.836, 2.237, 13.439], [5.898, 1.599, 13.066], [5.131, 8.196, 6.142], [8.691, 6.823, 15.148], [7.151, 5.95, 8.289], [3.136, 3.356, 7.298], [4.48, 8.281, 13.984], [9.757, 3.975, 6.387], [4.797, 3.766, 12.202], [4.71, 3.02, 7.27], [8.013, 0.254, 12.44], [1.885, 4.192, 9.57], [0.182, 9.459, 6.349], [2.316, 7.725, 6.051], [6.136, 0.165, 8.018], [9.752, 8.157, 6.012], [8.655, 4.036, 7.575], [6.038, 0.501, 6.458], [2.272, 9.61, 11.107], [9.465, 2.635, 5.582], [1.167, 4.39, 11.022], [4.958, 1.707, 6.332], [1.26, 6.576, 5.632], [10.224, 6.617, 6.197], [3.782, 9.417, 10.566], [2.985, 1.17, 15.987], [7.06, 1.425, 11.928], [6.367, 5.292, 13.682], [5.891, 5.716, 7.3], [1.317, 1.88, 8.6], [0.708, 3.971, 7.104], [5.454, 1.111, 9.224], [4.657, 2.566, 13.364], [0.189, 0.71, 8.759], [9.818, 6.382, 7.768], [5.237, 6.653, 11.812], [0.458, 9.828, 7.925], [9.933, 0.17, 5.633], [6.443, 1.154, 10.466], [9.016, 1.282, 6.349], [2.026, 4.169, 12.355], [6.062, 6.858, 6.126], [0.064, 0.278, 10.319], [9.345, 1.273, 7.97], [4.539, 5.926, 8.192], [3.664, 7.911, 9.938], [2.402, 7.455, 7.661], [10.503, 8.187, 10.233], [9.585, 5.311, 5.459], [0.661, 9.431, 11.053], [3.305, 1.654, 13.35], [4.741, 8.423, 7.713], [4.983, 9.266, 11.659], [9.277, 3.295, 12.386], [5.104, 2.772, 8.815], [5.418, 8.09, 12.688], [5.697, 9.625, 5.636], [1.774, 3.389, 8.169], [0.82, 5.971, 11.117], [5.662, 4.224, 6.701], [4.673, 3.278, 14.853], [3.788, 7.325, 8.468], [5.968, 6.98, 16.029], [4.439, 4.47, 22.935], [7.94, 9.722, 22.953], [6.189, 1.806, 21.838], [7.939, 0.69, 21.561], [2.606, 7.357, 19.688], [4.276, 7.392, 17.734], [6.191, 8.428, 23.322], [4.44, 3.217, 21.35], [7.943, 8.472, 21.368], [4.413, 2.072, 17.792], [6.172, 7.357, 19.667], [6.187, 5.617, 23.368], [6.186, 0.371, 23.374], [1.795, 3.111, 14.908], [4.205, 10.042, 17.659], [0.895, 8.776, 19.261], [4.334, 8.679, 19.292], [4.647, 3.485, 19.267], [6.255, 4.664, 19.558], [4.439, 0.69, 21.553], [9.664, 6.052, 18.134], [1.0, 3.544, 19.2], [4.439, 9.724, 22.95], [0.939, 0.691, 21.554], [0.939, 4.471, 22.941], [7.957, 3.423, 19.19], [4.442, 8.47, 21.367], [7.96, 8.776, 19.293], [7.938, 4.47, 22.939], [9.548, 9.42, 15.152], [2.689, 0.374, 23.371], [9.68, 4.617, 19.562], [9.638, 7.336, 19.739], [2.686, 1.981, 19.71], [2.691, 7.06, 21.848], [9.686, 3.178, 23.314], [9.044, 4.707, 13.18], [6.16, 9.854, 19.286], [4.493, 8.617, 15.942], [0.914, 8.719, 14.632], [9.692, 8.43, 23.324], [6.306, 6.116, 18.02], [0.768, 4.944, 17.674], [2.948, 5.285, 15.992], [7.94, 5.945, 21.555], [9.688, 1.808, 21.842], [0.972, 10.355, 17.789], [9.691, 7.061, 21.849], [2.691, 5.619, 23.368], [2.661, 9.902, 19.544], [6.128, 9.863, 16.043], [9.661, 9.877, 19.544], [2.876, 4.523, 19.011], [2.69, 3.178, 23.306], [0.935, 3.218, 21.356], [9.69, 0.373, 23.375], [2.689, 1.807, 21.837], [7.939, 3.218, 21.353], [7.97, 4.926, 17.703], [9.689, 5.618, 23.368], [0.941, 5.943, 21.554], [0.725, 7.492, 17.719], [0.94, 8.469, 21.367], [6.242, 0.657, 17.762], [0.939, 9.725, 22.949], [6.19, 7.061, 21.847], [6.188, 3.176, 23.308], [1.96, 5.081, 14.118], [1.488, 2.383, 17.616], [1.152, 0.372, 14.345], [4.441, 5.943, 21.55], [2.689, 8.431, 23.321], [6.21, 2.064, 19.669], [8.099, 6.346, 13.507], [9.614, 0.776, 18.069], [7.848, 2.845, 11.774], [9.613, 0.314, 13.518], [7.993, 7.471, 17.718], [2.501, 8.688, 15.78], [9.779, 2.123, 19.568], [7.825, 8.606, 15.92], [0.254, 9.301, 12.623], [7.843, 2.014, 17.703], [8.073, 10.014, 17.588], [5.012, 5.281, 15.4], [0.991, 6.771, 14.216], [2.648, 0.79, 18.084], [9.099, 7.121, 12.113], [10.316, 3.495, 11.132], [6.928, 7.957, 13.298], [2.414, 6.226, 17.833], [3.21, 3.252, 16.475], [3.845, 5.647, 13.695], [5.046, 4.603, 17.329]]}, "run_times": ["melt and quench of 2 cells with the learned potential PET-MAD, 64 runs (166 atoms): 2,144 to 5,477 s each on 4 vCPUs (AMD EPYC, Intel Xeon).", "r²SCAN relaxation, 127 runs (166 atoms): 121 to 1,001 s each on 16 vCPUs (AMD EPYC, Intel Xeon).", "HSE06 single point, 4 runs (166 atoms): 422 to 528 s each on 16 vCPUs (AMD EPYC)."]}